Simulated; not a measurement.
{"formula": "C11H22INO2", "space_group": "P2_1", "property": "spin–orbit splittings at the band edges", "method": {"name": "r²SCAN with spin–orbit coupling", "program": "dft", "known_error": "In our tests on 11 semiconductors with no atom heavier than tellurium, r²SCAN's split-off energies were typically 5% under the measured ones (in Carrier and Wei, arXiv:cond-mat/0403409), while its gaps are usually too narrow, and its spin splittings have had only one test against measurement (Sakano et al., arXiv:1205.3005)."}, "notes": ["The bands, and so the gap, were made self-consistent with spin–orbit coupling, with no atom moved.", "Coordinates of k are in the reciprocal axes of the conventional cell.", "The remaining notes are on the crystal's structure and ground state.", "In a crystal of molecules, the gap in r²SCAN+rVV10 was typically 35 to 45% narrower than by G₀W₀ in our tests.", "With spin–orbit coupling a gap in r²SCAN+rVV10 is usually too narrow, so it needn't be nearer the real one than the gap without."], "values": {"r²SCAN_gap_without_the_coupling_eV": 5.03, "r²SCAN_gap_with_the_coupling_eV": 4.83, "valence_top_at": "near k = (0.08, 0, 0.33)", "conduction_bottom_at": "Γ", "valence_spin_splitting_meV": 13, "valence_spin_splitting_coefficient_α_eV_Å": 0.08, "conduction_spin_splitting_meV": 0, "conduction_spin_splitting_coefficient_α_eV_Å": "under 0.05"}, "structure": {"cell": {"a": 8.092, "b": 10.51, "c": 7.991, "beta": 109.38}, "sites": [["C", "2a", 0.0104, -0.0014, 0.3383], ["C", "2a", 0.0497, 0.6247, 0.6055], ["C", "2a", 0.0539, 0.5, 0.8659], ["C", "2a", 0.1146, 0.6357, 0.9195], ["C", "2a", 0.1767, 0.8233, 0.7548], ["C", "2a", 0.1899, 0.1406, 0.8363], ["C", "2a", 0.2487, 0.6503, 0.104], ["C", "2a", 0.3258, 0.1218, 0.0191], ["C", "2a", 0.3607, 0.632, 0.7947], ["C", "2a", 0.4342, 0.6061, 0.1193], ["C", "2a", 0.4918, 0.6656, 0.9743], ["H", "2a", 0.0026, 0.6974, 0.9093], ["H", "2a", 0.0491, 0.9731, 0.0814], ["H", "2a", 0.0585, 0.1921, 0.4404], ["H", "2a", 0.0446, 0.418, 0.6122], ["H", "2a", 0.0429, 0.8558, 0.7315], ["H", "2a", 0.0587, 0.1159, 0.8354], ["H", "2a", 0.115, 0.6158, 0.5067], ["H", "2a", 0.1531, 0.9924, 0.3922], ["H", "2a", 0.1627, 0.4344, 0.9205], ["H", "2a", 0.1873, 0.2393, 0.7925], ["H", "2a", 0.2188, 0.8475, 0.6426], ["H", "2a", 0.2044, 0.589, 0.1926], ["H", "2a", 0.2186, 0.0814, 0.7371], ["H", "2a", 0.2656, 0.8645, 0.8752], ["H", "2a", 0.2898, 0.1759, 0.1191], ["H", "2a", 0.3481, 0.7946, 0.2621], ["H", "2a", 0.3317, 0.0217, 0.0588], ["H", "2a", 0.3495, 0.529, 0.7773], ["H", "2a", 0.3986, 0.6716, 0.6863], ["H", "2a", 0.4256, 0.4341, 0.2093], ["H", "2a", 0.4797, 0.1383, 0.7503], ["H", "2a", 0.4967, 0.7688, 0.994], ["O", "2a", 0.2493, 0.7801, 0.1536], ["O", "2a", 0.4443, 0.472, 0.1049], ["N", "2a", 0.1795, 0.6821, 0.7709], ["I", "2a", 0.3746, 0.3514, 0.4739]], "relaxed_in": "r²SCAN+rVV10", "starting_structure": "a measured one from the Crystallography Open Database"}, "ground_state": {"method": "r²SCAN+rVV10", "program": "dft", "energy_above_hull_meV_per_atom": 117, "magnetic_order": "none"}, "notes_on_the_results": {"notes": ["Without the coupling, neither edge is a threefold level that lies clear of the other bands, so no split-off energy is given.", "Spins at the valence edge: the band's two branches lie 13 meV apart. The edge lies 0.133 Å⁻¹ from the zone-boundary point k = (0, 0, 0.5), where time reversal makes them meet, and 5.4 meV higher than the band there. Near that point they part by 2αk, with a linear coefficient α of 0.08 eV Å across [2 0 3] and under 0.05 along it. The spins point towards the point or away from it, in a radial pattern, one way where k lies along [0 1 0] and the other way where it lies across that. Their component along any one axis makes up at most 64% of their squared length, with each direction of k weighted by its splitting squared. But the spin–orbit field that splits the branches keeps less to one axis than the spins do, since they follow it more fully along some axes than along others. The field's share, which is the largest α² over the sum of α² along α's three principal axes, is 55%, and counts as the overall share. Rashba's pattern makes up 6% of the spins' squared length, with the same weights.", "Spins at the conduction edge: the band's two branches lie within 1 meV of each other. Near Γ they have no splitting that is linear in k, or one with a coefficient under 0.05 eV Å.", "The remaining notes are on the crystal's structure and ground state.", "Its volume ends 6% smaller than in the measured structure from which it began. The calculation leaves out thermal and zero-point expansion."]}, "run_times": {"this_property": ["r²SCAN single point, 2 runs (74 atoms): 8 s (16 k-points) and 30 s (60 k-points) on 16 vCPUs (Intel Xeon).", "r²SCAN single point with band energies, 2 runs (74 atoms, 16 k-points): 22 s (bands at 21 k-points) and 28 s (bands at 69 k-points) on 16 vCPUs.", "r²SCAN+SOC single point with band energies (74 atoms, 16 k-points, with a search for the band edges over many further k-points): 4.2 min on 16 vCPUs (Intel Xeon).", "Together these used 90 vCPU-minutes."]}}